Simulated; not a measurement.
{"formula": "Tm6SbO12", "space_group": "R-3", "property": "relaxed structure and formation energy", "method": {"name": "r²SCAN", "program": "our DFT code", "known_error": "On compounds of trivalent lanthanides with 4f in the core in our tests, it missed measured volumes by 1.5% and five formation enthalpies by 0.1 eV per atom on average. Its competing phases and elements may have used any of our builds. Put on one zero, their energies agreed within 0.13 meV per atom in nine of ten, but about one magnetic run in fifty ended in another state."}, "notes": ["A learned potential took the relaxation's first steps, and DFT finished it. No distortion of lower symmetry was looked for, except any that an order of spins or orbitals brings, so the crystal may be unstable against one.", "The values with spin–orbit coupling rest on a further run, with no atom moved and the spins started along c. All the others leave it out. In our tests on six compounds, our DFT code and VASP differed by 0.01 eV per atom on average in the coupling's effect on the formation energy. The coupling's change in the states at the Fermi level is from a coarse mesh of k-points, which in our tests left it up to 0.06 per eV per atom off.", "The hull is built from a list of measured and predicted phases of these elements, in the same method. Most of those were relaxed by a learned potential and then loosely by DFT, which in a few left the potential's cell as it was.", "The states at the Fermi level are averaged over about 0.1 eV.", "A label such as O1 counts that element's sites, in the structure's order.", "Our list of phases has no other structure of this formula, so none was compared.", "Tm is calculated as trivalent, with its 4f electrons held in the core, so their moment and levels are left out. Its PAW file is pslibrary's, regenerated with an added f projector that was set by agreement with VASP.", "Holding 4f in the core leaves false steps in formation energy from one lanthanide to the next. In our tests against measurement, and relative to La₂O₃, the sesquioxides in plain r²SCAN are bound too weakly by 0.4 eV for each Pr, 0.25 for Nd and 0.1 for Sm, and too strongly by up to 0.1 for Tb to Er and 0.2 for Tm. Gd's and Lu's, with 4f in the valence, are 0.15 and 0.2 too weak on that scale. The steps are smaller in alloys. The energy above the hull mostly cancels these steps. A frozen 4f shell overstates the lanthanides' contraction.", "Its values with spin–orbit coupling are our DFT code's without it, plus the changes that VASP finds in r²SCAN, since our DFT code can't add it with our PAW files that hold 4f electrons in the core.", "r²SCAN can give a metal moments that are too large, or that the real one lacks, and can choose the wrong order."], "caution": "Some of these results are doubtful; see the notes after them.", "structure": {"cell": {"a": 9.636, "c": 9.112}, "sites": [["Tm", "18f", 0.0473, 0.2588, 0.6489], ["Sb", "3a", 0, 0, 0], ["O", "18f", 0.0354, 0.222, 0.3998], ["O", "18f", 0.0408, 0.195, 0.8884]], "relaxed_in": "r²SCAN", "before_relaxation": {"source": "a calculated one from the Alexandria database", "space_group": "R-3", "cell": {"a": 9.728, "c": 9.203}, "sites": [["Tm", "18f", 0.0469, 0.2584, 0.6488], ["Sb", "3a", 0, 0, 0], ["O", "18f", 0.0351, 0.2217, 0.3998], ["O", "18f", 0.0404, 0.1957, 0.8884]]}}, "values": {"formation_energy_eV_per_atom": -3.489, "energy_above_hull_meV_per_atom": 19, "band_gap_eV": 0.0, "states_at_fermi_level_per_eV_per_atom": 0.41, "unenhanced_sommerfeld_coefficient_mJ_per_K2_per_mol_of_atoms": 0.96, "density_g_per_cm3": 9.02, "volume_Å3_per_atom": 12.86, "magnetic_order_without_4f_moments": "ferromagnetic", "kind_of_order_is_decided_in_this_method": true, "net_moment_without_4f_moments_μB_per_formula_unit": 1.0, "formation_energy_with_spin_orbit_eV_per_atom": -3.477, "band_gap_with_spin_orbit_eV": 0.0, "states_at_fermi_level_with_spin_orbit_per_eV_per_atom": 0.41, "dimensions_of_bonding": 3, "is_polar": false, "nearest_neighbours_Å": {"Sb–O": 2.0, "Tm–O": 2.16}, "neighbours": {"Tm": "7 O at 2.16 to 2.52 Å", "Sb": "6 O at 2.00 Å [SbO₆ octahedron, angles 84 to 96°]", "O1": "4 Tm at 2.16 to 2.29 Å", "O2": "1 Sb at 2.00 Å and 3 Tm (1 at 2.26, 1 at 2.31 and 1 at 2.52 Å)"}, "shortest_distances_of_other_pairs_Å": {"Tm–Sb": 3.5, "Tm–Tm": 3.51}, "lowest_mixture_of_other_formulas": [{"formula": "Tm3SbO7", "space_group": "P-1", "share_of_atoms": 0.579, "formation_energy_eV_per_atom": -3.322, "structure_is_by_analogy": true}, {"formula": "Tm2O3", "space_group": "Ia-3", "share_of_atoms": 0.395, "formation_energy_eV_per_atom": -4.015, "structure_is_from": "the Materials Project"}, {"formula": "O2", "space_group": "C2/m", "share_of_atoms": 0.026, "formation_energy_eV_per_atom": -0.028, "structure_is_from": "the Materials Project"}], "energy_above_that_mixture_meV_per_atom": 19}, "notes_on_the_results": {"notes": ["Through its 7 O, Tm shares edges with 8 Tm and 1 Sb, and corners with 2 Tm and 1 Sb. Through its 6 O, Sb shares edges with 6 Tm, and corners with 6 Tm.", "The formation energy is relative to hcp Tm (taken without spin, though weak 5d moments would lower that metal by about 25 meV per atom in r²SCAN with 4f frozen), rhombohedral Sb and O₂ molecules.", "The relaxed crystal is itself among the listed phases, one from Alexandria.", "Its Fermi level lies about 0.1 eV below a gap of about 4.3 eV, with 1 hole between them for every 19 atoms. The crystal's carriers and moments are those of holes in its anions' p bands. A functional without exact exchange spreads such holes too far, and so can a hybrid on the same symmetric structure. A real crystal would probably trap them, on single anions or in bonds between two, and not be a magnetic metal."]}, "run_times": {"relaxation_and_ground_state": ["The learned potential PET-OMat, first guess at the structure, which DFT may not use (19 atoms): 8 s on 4 vCPUs (Intel Xeon).", "Our DFT code, r²SCAN single point, 2 runs (19 atoms): 23 s (128 k-points, light settings) and 24 s (54 k-points, spin-polarised) on 4 vCPUs (Intel Xeon).", "Our DFT code, r²SCAN single point, 8 runs: from 6 s to 41 s (both of those: 19 atoms, 128 k-points, spin-polarised, light settings) on 16 vCPUs (Intel Xeon), summing to 3.2 min.", "Our DFT code, r²SCAN relaxation (19 atoms, 160 k-points, spin-polarised, 5 steps): 14 s on 16 vCPUs (AMD EPYC).", "Our DFT code, r²SCAN single point with band energies, 2 runs (19 atoms, 325 k-points, spin-polarised): 34 s (bands at 178 k-points) and 40 s (bands at 49 k-points) on 16 vCPUs (Intel Xeon)."]}}